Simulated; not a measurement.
{"formula": "Na3LiU2Te6", "space_group": "C2/m", "property": "electric field gradients and quadrupole couplings", "method": {"name": "r²SCAN+rVV10", "program": "dft", "known_error": "In our tests on 74 crystals, none a known magnet or with a U, 83 quadrupole couplings lay typically 10% from the measured ones, but small ones can be far off, and in four salts with nearly degenerate d orbitals Fe's Mössbauer splittings were mostly 1.6 to 3 times too large."}, "notes": ["The gradients are for atoms at rest. Vzz is the tensor's principal value of largest size. A coupling is the size of eQVzz/h, for the isotope's tabulated quadrupole moment Q (Stone, IAEA, INDC(NDS)-0833, 2021). A site's number counts its element's sites in the structure's order.", "Spin–orbit coupling is left out, which can move the gradients at and beside U and Te. In our tests it moved some heavy elements' by next to nothing, and Bi's in Bi₂Se₃ by over half.", "The gradients are those of the magnetic state, whose order, uneven filling of the orbitals or slight distortion can give a site a gradient or an asymmetry that the structure's symmetry forbids. Where it makes a site's atoms differ, the largest is given. An NQR line leaves out the hyperfine field of that order, which would split it.", "The remaining notes are on the crystal's structure and ground state.", "A partly filled 5f shell has several states in r²SCAN, and a calculation can end in one that is up to 0.1 eV per atom above the lowest, with another gap and another ranking of the magnetic orders.", "The ground state's moments on uranium are the spins alone, without the orbital moments that spin–orbit coupling brings. The real moments on uranium, and their order, may be quite different, or they may vanish.", "r²SCAN+rVV10 can choose the wrong magnetic order, or give one to a crystal that really has none."], "caution": "Some of these results are doubtful; see the notes after them.", "values": {"sites": {"Na1": {"Vzz_1e21_V_per_m2": -0.38, "asymmetry": 0.02, "Vzz_axis": "towards a neighbouring Te", "isotope": "23Na", "quadrupole_coupling_size_MHz": 0.956, "highest_NQR_line_MHz": 0.478}, "Na2": {"Vzz_1e21_V_per_m2": -0.147, "asymmetry": 0.99, "isotope": "23Na", "quadrupole_coupling_size_MHz": 0.371, "highest_NQR_line_MHz": 0.214}, "Li": {"Vzz_1e21_V_per_m2": 0.007, "asymmetry": 0.46, "isotope": "7Li", "quadrupole_coupling_size_MHz": 0.0072, "highest_NQR_line_MHz": 0.0037}, "U": {"Vzz_1e21_V_per_m2": null}, "Te1": {"Vzz_1e21_V_per_m2": -1.91, "asymmetry": 0.75}, "Te2": {"Vzz_1e21_V_per_m2": -3.11, "asymmetry": 0.56}}}, "structure": {"cell": {"a": 7.616, "b": 13.259, "c": 7.798, "beta": 109.08}, "sites": [["Na", "2a", 0, 0, 0], ["Na", "4g", 0, 0.3342, 0], ["Li", "2d", 0, 0.5, 0.5], ["U", "4h", 0, 0.1668, 0.5], ["Te", "4i", 0.2399, 0, 0.7363], ["Te", "8j", 0.2468, 0.3314, 0.7325]], "relaxed_in": "r²SCAN+rVV10", "starting_structure": "a calculated one from the Alexandria database"}, "ground_state": {"method": "r²SCAN+rVV10", "program": "dft", "energy_above_hull_meV_per_atom": 11, "magnetic_order": "antiferromagnetic"}, "notes_on_the_results": {"notes": ["In 10²¹ V/m², Vzz comes out as −5.15 (asymmetry 0.48) at U. That isn't given as a value, since the f shell may be partly filled, and this calculation can't be relied on for which of its orbitals are filled.", "Where the asymmetry is near 1, Vzz's sign and axis say little.", "The remaining notes are on the crystal's structure and ground state.", "The ground state's band edges weren't searched for again with spin–orbit coupling, so its gap with that may be too wide.", "In r²SCAN+rVV10, a gap as narrow as this crystal's is often half the real one, or less."]}, "run_times": {"this_property": ["r²SCAN+rVV10 single point with electric field gradients (24 atoms, 60 k-points, spin-polarised): 74 s on 16 vCPUs (AMD EPYC)."]}}